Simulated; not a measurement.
{"formula": "La6CoPd2", "space_group": "P2_1/c", "property": "relaxed structure and formation energy", "method": {"name": "r²SCAN", "program": "dft", "known_error": "On magnetic metals in our tests, it missed measured formation enthalpies by 0.08 eV per atom and volumes by 2% on average. Its competing phases and elements may have used any of our builds. Put on one zero, their energies agreed within 0.13 meV per atom in nine of ten, but about one magnetic run in fifty ended in another state."}, "notes": ["A learned potential took the relaxation's first steps, and DFT finished it. No distortion of lower symmetry was looked for, except any that an order of spins or orbitals brings, so the crystal may be unstable against one.", "The hull is built from a list of measured and predicted phases of these elements, in the same method. Most of those were relaxed by a learned potential and then loosely by DFT, which in a few left the potential's cell as it was.", "In our tests the cohesive energies of 22 transition metals missed by 0.4 eV per atom on average, and a compound carries its elements' errors in proportion.", "The states at the Fermi level are averaged over about 0.1 eV.", "A label such as La1 counts that element's sites, in the structure's order.", "Our list of phases has no other structure of this formula, so none was compared.", "r²SCAN puts the magnetic metals Cr, Fe and Co too low in energy beside many of their compounds, so one that has been made can seem unstable, most of all where that element is among its competing phases. In our tests, the formation energies of CoSb, Co₂P, Zr₂Co, HfCo₂, FeGe, FeSi and Cr₃Si lay about 0.1 to 0.2 eV per atom above measured ones, but those of Pt's alloys with Cr or Fe (CrPt₃, FePt, FePt₃ and Fe₃Pt) lay about as far below."], "caution": "Some of these results are doubtful; see the notes after them.", "structure": {"cell": {"a": 6.89, "b": 7.539, "c": 12.288, "beta": 120.7}, "sites": [["La", "4e", 0.1029, 0.0414, 0.2501], ["La", "4e", 0.2439, 0.68, 0.0707], ["La", "4e", 0.3694, 0.1757, 0.0613], ["Co", "2a", 0, 0, 0], ["Pd", "4e", 0.3234, 0.1117, 0.7703]], "relaxed_in": "r²SCAN", "before_relaxation": {"source": "a calculated one from the Alexandria database", "space_group": "P2_1/c", "cell": {"a": 6.872, "b": 7.562, "c": 12.207, "beta": 120.75}, "sites": [["La", "4e", 0.1048, 0.04, 0.2513], ["La", "4e", 0.2366, 0.6825, 0.0693], ["La", "4e", 0.3803, 0.1804, 0.0627], ["Co", "2a", 0, 0, 0], ["Pd", "4e", 0.3253, 0.1117, 0.7682]]}}, "values": {"formation_energy_eV_per_atom": -0.374, "energy_above_hull_meV_per_atom": 38, "cohesive_energy_eV_per_atom": 4.43, "band_gap_eV": 0.0, "states_at_fermi_level_per_eV_per_atom": 1.03, "unenhanced_sommerfeld_coefficient_mJ_per_K2_per_mol_of_atoms": 2.42, "density_g_per_cm3": 6.69, "volume_Å3_per_atom": 30.49, "magnetic_order": "ferromagnetic", "kind_of_order_is_decided_in_this_method": false, "net_moment_μB_per_formula_unit": 1.09, "dimensions_of_bonding": 3, "is_polar": false, "nearest_neighbours_Å": {"La–Co": 2.62, "La–Pd": 2.97}, "neighbours": {"La1": "1 Co at 2.80 Å, 2 Pd at 2.97 and 3.05 Å and 11 La at 3.76 to 4.19 Å", "La2": "1 Co at 2.81 Å, 2 Pd at 3.04 and 3.13 Å and 11 La at 3.83 to 4.13 Å [1 more Pd at 4.05 Å]", "La3": "1 Co at 2.62 Å, 3 Pd (1 at 3.00, 1 at 3.18 and 1 at 3.46 Å) and 9 La at 3.76 to 3.92 Å", "Co": "6 La (2 at 2.62, 2 at 2.80 and 2 at 2.81 Å) [octahedron]", "Pd": "7 La at 2.97 to 3.46 Å"}, "lowest_mixture_of_other_formulas": [{"formula": "La7Pd3", "space_group": "P6_3mc", "share_of_atoms": 0.741, "formation_energy_eV_per_atom": -0.534, "structure_is_from": "the Materials Project"}, {"formula": "LaCo", "space_group": "P6_3/mmc", "share_of_atoms": 0.198, "formation_energy_eV_per_atom": -0.07, "structure_is_from": "our own calculations"}, {"formula": "La4Co", "space_group": "I4_1/amd", "share_of_atoms": 0.062, "formation_energy_eV_per_atom": -0.05, "structure_is_from": "Alexandria"}], "energy_above_that_mixture_meV_per_atom": 38}, "notes_on_the_results": {"notes": ["The formation energy is relative to double hcp La, ferromagnetic fcc Co (lower in r²SCAN than its usual form) and fcc Pd (ferromagnetic in r²SCAN, unlike the real metal; the moments lower that metal by about 10 meV per Pd atom).", "The relaxed crystal is itself among the listed phases, one from Alexandria.", "The magnetic order is undecided, since a rougher run with opposed spins, which are slight within the atomic spheres, ended near or below parallel spins and wasn't followed up. DFT often gives a metal weak moments that the real one lacks, so this one's may not be real."]}, "run_times": {"relaxation_and_ground_state": ["The learned potential PET-OMat, first guess at the structure, which DFT may not use (18 atoms): 10 s on 4 vCPUs (AMD EPYC).", "r²SCAN single point (18 atoms, 24 k-points, spin-polarised): 2.3 min on 4 vCPUs (AMD EPYC).", "r²SCAN single point, 14 runs (18 atoms): from 15 s (90 k-points, light settings) to 3.7 min (90 k-points, spin-polarised, light settings) on 16 vCPUs (AMD EPYC), summing to 20 min.", "r²SCAN relaxation, 2 runs (18 atoms): 69 s (168 k-points, 5 steps) and 3.4 min (72 k-points, spin-polarised, 7 steps) on 16 vCPUs (AMD EPYC).", "r²SCAN single point with band energies, 2 runs (18 atoms, 168 k-points, bands at 159 k-points, spin-polarised): 3.7 to 4.7 min each on 16 vCPUs (AMD EPYC).", "Together these used 9.1 vCPU-hours."]}}